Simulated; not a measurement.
{"formula": "Mg5Rh2Ag", "space_group": "Pbam", "property": "relaxed structure and formation energy", "method": {"name": "r²SCAN", "program": "dft", "known_error": "On alloys and other crystals with few anions or none in our tests, it missed measured formation enthalpies by 0.05 eV per atom and volumes by 1.5% on average. Its competing phases and elements may have used any of our builds. Put on one zero, their energies agreed within 0.13 meV per atom in nine of ten, but about one magnetic run in fifty ended in another state."}, "notes": ["A learned potential took the relaxation's first steps, and DFT finished it. No distortion of lower symmetry was looked for, except any that an order of spins or orbitals brings, so the crystal may be unstable against one.", "The hull is built from a list of measured and predicted phases of these elements, in the same method. Most of those were relaxed by a learned potential and then loosely by DFT, which in a few left the potential's cell as it was.", "In our tests the cohesive energies of 22 transition metals missed by 0.4 eV per atom on average, and a compound carries its elements' errors in proportion.", "The states at the Fermi level are averaged over about 0.1 eV.", "A label such as Mg1 counts that element's sites, in the structure's order.", "The formation energy is relative to hcp Mg, fcc Rh and fcc Ag.", "Our list of phases has no other structure of this formula, so none was compared."], "values": {"formation_energy_eV_per_atom": -0.302, "energy_above_hull_meV_per_atom": 73, "cohesive_energy_eV_per_atom": 3.09, "band_gap_eV": 0.0, "states_at_fermi_level_per_eV_per_atom": 0.49, "unenhanced_sommerfeld_coefficient_mJ_per_K2_per_mol_of_atoms": 1.16, "density_g_per_cm3": 5.38, "volume_Å3_per_atom": 16.79, "magnetic_order": "none", "dimensions_of_bonding": 3, "is_polar": false, "nearest_neighbours_Å": {"Mg–Ag": 2.69, "Mg–Rh": 2.76}, "neighbours": {"Mg1": "2 Ag at 2.81 Å, 4 Rh at 2.82 Å and 6 Mg (2 at 2.93 and 4 at 3.05 Å)", "Mg2": "1 Ag at 2.69 Å, 4 Rh (2 at 2.76 and 2 at 2.99 Å) and 7 Mg at 2.82 to 3.03 Å", "Mg3": "2 Ag at 2.71 Å, 4 Rh at 2.76 to 2.88 Å and 6 Mg (2 at 2.98, 2 at 3.03 and 2 at 3.05 Å)", "Rh": "10 Mg at 2.76 to 2.99 Å and 2 Ag at 3.20 Å", "Ag": "8 Mg (2 at 2.69, 4 at 2.71 and 2 at 2.81 Å) and 4 Rh at 3.20 Å"}, "shortest_distances_of_other_pairs_Å": {"Rh–Rh": 3.61}, "lowest_mixture_of_other_formulas": [{"formula": "Mg2Rh", "space_group": "I4/mmm", "share_of_atoms": 0.75, "formation_energy_eV_per_atom": -0.429, "structure_is_from": "the Materials Project"}, {"formula": "MgAg", "space_group": "Pm-3m", "share_of_atoms": 0.25, "formation_energy_eV_per_atom": -0.211, "structure_is_from": "the Materials Project"}], "energy_above_that_mixture_meV_per_atom": 73}, "structure": {"cell": {"a": 5.616, "b": 11.031, "c": 4.336}, "sites": [["Mg", "2a", 0, 0, 0], ["Mg", "4g", 0.0952, 0.2612, 0], ["Mg", "4h", 0.1893, 0.6124, 0.5], ["Rh", "4h", 0.1781, 0.8641, 0.5], ["Ag", "2c", 0, 0.5, 0]], "relaxed_in": "r²SCAN", "before_relaxation": {"source": "a calculated one from the Alexandria database", "space_group": "Pbam", "cell": {"a": 5.657, "b": 11.153, "c": 4.356}, "sites": [["Mg", "2a", 0, 0, 0], ["Mg", "4g", 0.0902, 0.2603, 0], ["Mg", "4h", 0.1912, 0.6123, 0.5], ["Rh", "4h", 0.1791, 0.8627, 0.5], ["Ag", "2c", 0, 0.5, 0]]}}, "notes_on_the_results": {"notes": ["No lower state came from starting with parallel or opposed spins."]}, "run_times": {"relaxation_and_ground_state": ["The learned potential PET-MAD, first guess at the structure, which DFT may not use (16 atoms): 9 s on 4 vCPUs (AMD EPYC).", "r²SCAN single point, 2 runs (16 atoms): 15 s (120 k-points, light settings) and 38 s (40 k-points, spin-polarised) on 4 vCPUs (Intel Xeon).", "r²SCAN single point, 9 runs: from 8 s (16 atoms, 120 k-points, spin-polarised, light settings) to 49 s (32 atoms, 60 k-points, spin-polarised, light settings) on 16 vCPUs, summing to 2.9 min.", "r²SCAN relaxation, 2 runs (16 atoms): 8 s (168 k-points, 5 steps) and 19 s (336 k-points, 4 steps) on 16 vCPUs.", "r²SCAN single point with band energies (16 atoms, 180 k-points, bands at 177 k-points): 27 s on 16 vCPUs (Intel Xeon).", "Together these used 65 vCPU-minutes."]}}